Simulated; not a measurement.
{"material": "amorphous Al₃₉Sn₃₆In₂₅ oxide", "family": "amorphous oxide semiconductors", "design": {"base": "In", "second": "Al", "second_percent": 39, "third": "Sn", "third_percent": 36, "fourth": null, "fourth_percent": 0}, "nominal_atomic_percent": {"Al": 14.55, "In": 9.33, "O": 62.69, "Sn": 13.43}, "method": "The learned potential PET-MAD-S 1.6 cooled 6 melts of about 100 atoms (starting temperature 3600 to 4300 K) at 79 to 96 K/ps, with its pressure corrected to DFT's, to 45% of their starting temperature, and then to 300 K in a few ps. r²SCAN+rVV10 then relaxed each glass's atoms and volume at 0 K. Springs kept the hot anions from pairing. So fast a quench leaves more disorder than a real glass has, and the composition may really crystallise or unmix. VASP then calculated the cells in r²SCAN+rVV10 at one k-point, without spin. A cell counts as relaxed if no force is over 0.15 eV/Å. A learned potential proposes how the ions follow a strain or a field, and directions in which it slides are pinned. That can leave one cell's modulus a fifth too high. The moduli are Voigt's averages, an upper bound. Neighbours are counted within 1.32 times the cation's usual distance to its three nearest anions, and their means are over the cations. The mean bond length averages each kind of bond's median. The formation energy is from the elements' crystals and molecules, whose runs had their own cutoff and k-meshes, with no correction. The electrons' responses are plain r²SCAN's. The spectrum is of independent electrons on a finer mesh, with the empty bands raised by HSE06's shift. Tauc's line is fitted where α is 30,000 to 200,000 per cm, and no gap is given where it ends well below the cells' lowest transitions. The index is at 633 nm, from ε∞ in a finite field, with that spectrum's dispersion.", "check_against_measurements": {"summary": "Against measurements on dense films and bulk glasses of oxides and oxynitrides, this method's mean error, and its root-mean-square error in a change, were: density 1% low and 5% (45 cases); Young's modulus 18% low and 21% (29 cases); index 1% high and 3% (34 cases); dielectric constant κ 3% low and 37% (76 cases); Tauc gap 13% low and 23% (31 cases, and 1 with no value). Over amorphous materials of all sorts, they were 1% high and 2% for 50 bond lengths, and 1% high and 13% for 53 coordination numbers. No formation energy or thermal conductivity was compared.", "properties": {"density": {"bar": "met", "least_change_taken_as_resolved": "12%"}, "Young's modulus": {"bar": "missed, with an error in a change of 21% (23% among films), against a bar of 11% and 64% for predicting no change", "least_change_taken_as_resolved": "26%"}, "refractive index": {"bar": "missed, with an error in a change of 4.1% among films, against a bar of 3.5% and 19% for predicting no change", "least_change_taken_as_resolved": "7%"}, "dielectric constant κ": {"bar": "missed, with an error in a change of 37% (45% among films), against a bar of 15% and 90% for predicting no change", "least_change_taken_as_resolved": "57%"}, "mean bond length": {"bar": "missed, with an error in a change of 2.7% among films, against a bar of 2% and 22% for predicting no change", "least_change_taken_as_resolved": "4%"}, "mean coordination number": {"bar": "missed, with an error in a change of 13% (15% among films), against a bar of 10% and 69% for predicting no change", "least_change_taken_as_resolved": "17%"}}}, "density_g_per_cm3": {"mean": 5.524, "standard_error": 0.039, "cells": 6}, "youngs_modulus_gpa": {"mean": 124.636, "standard_error": 4.512, "cells": 6}, "refractive_index": {"mean": 1.927, "standard_error": 0.006, "cells": 4}, "static_dielectric_constant": {"mean": 12.465, "standard_error": 0.37, "cells": 4}, "mean_coordination": {"mean": 5.28, "standard_error": 0.03, "cells": 6}, "mean_bond_length_angstrom": {"mean": 1.998, "standard_error": 0.004, "cells": 6}, "formation_energy_ev_per_atom": {"mean": -2.284, "standard_error": 0.006, "cells": 6}, "reuss_lower_bound_on_youngs_modulus_gpa": 112.477, "neighbours": {"Al": {"O": {"number": 4.602, "median_distance_angstrom": 1.811}}, "In": {"O": {"number": 5.696, "median_distance_angstrom": 2.15}}, "O": {"Al": {"number": 1.071, "median_distance_angstrom": 1.811}, "In": {"number": 0.844, "median_distance_angstrom": 2.15}, "Sn": {"number": 1.228, "median_distance_angstrom": 2.057}}, "Sn": {"O": {"number": 5.728, "median_distance_angstrom": 2.057}}}, "notes_on_the_results": {"remarks": ["HSE06's highest filled and lowest empty levels at Γ, which may be a defect's, lie 2.87, 2.95, 2.82, 2.94 eV apart in the cells. It puts the six levels on each side of the gap 1.14 eV further apart, on average, than r²SCAN does.", "No Tauc gap is given, since the fitted line ends below the cells' lowest transitions.", "The cells' own indices are 1.936, 1.939, 1.913, 1.921, and those cells' mean density is 5.513 g/cm³."]}, "run_times": ["melt and quench on the learned potential PET-MAD-S 1.6 (with VASP's single points, to correct its pressure), 6 runs (99 to 102 atoms): 2,372 to 5,598 s each on 16 vCPUs (AMD EPYC, Intel Xeon).", "r²SCAN+rVV10 relaxation in VASP, 6 runs (99 to 102 atoms): 382 to 778 s each on 16 vCPUs (AMD EPYC).", "r²SCAN response to a field in VASP, 4 runs (99 to 102 atoms): 1,986 to 3,472 s each on 16 vCPUs (AMD EPYC, Intel Xeon).", "r²SCAN+rVV10 force constants in VASP, 4 runs (99 to 102 atoms): 699 to 1,186 s each on 16 vCPUs (AMD EPYC).", "r²SCAN+rVV10 elastic constants in VASP, 6 runs (99 to 102 atoms): 990 to 1,863 s each on 16 vCPUs (AMD EPYC, Intel Xeon).", "HSE06 levels in VASP, 4 runs (99 to 102 atoms): 213 to 315 s each on 16 vCPUs (AMD EPYC, Intel Xeon).", "r²SCAN optical spectrum in VASP, 4 runs (99 to 102 atoms): 1,104 to 2,077 s each on 16 vCPUs (AMD EPYC, Intel Xeon)."]}